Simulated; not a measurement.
{"formula": "SnTe", "space_group": "Fm-3m", "property": "an insulator's gap by self-consistent GW, with excitons in the screening", "method": {"name": "QSGW with the vertex, starting from the crystal as relaxed in r²SCAN", "program": "VASP 6.6.1; our DFT code", "as_run": ["QSGW with the vertex, by VASP on top of our DFT code's G₀W₀, on the structure that r²SCAN relaxed in our DFT code, without spin–orbit coupling or phonons. Starting from HSE06, the levels and orbitals are iterated in both G and the screening, first plainly and then with the attraction between electrons and holes in the screening."], "by_quantity": ["band gap, least direct gap: QSGW with the vertex"], "in_general": "Quasiparticle self-consistent GW, with a vertex that adds the attraction between electrons and holes to its screening, and so removes most of plain QSGW's excess. A like method missed measured gaps by 0.3 eV on average over 101 crystals (Großmann and colleagues, 2025). Spin–orbit coupling and phonons, which both narrow gaps, are left out. Our DFT code calculates the first step and VASP the further cycles. Our own scripts extrapolate the first step in plane waves and k-points, add the cycles' change, corrected for their coarse mesh, and interpolate onto denser bands."}, "notes": ["QSGW with the vertex, by VASP on top of our DFT code's G₀W₀, on the structure that r²SCAN relaxed in our DFT code, without spin–orbit coupling or phonons. Starting from HSE06, the levels and orbitals are iterated in both G and the screening, first plainly and then with the attraction between electrons and holes in the screening.", "Spin–orbit coupling on Sn and Te can narrow the gap by tenths of an eV or more where their p or d states form a band edge, above all a degenerate one."], "values": {"band_gap_by_QSGW_with_the_vertex_in_eV": 0.36, "least_direct_gap_by_QSGW_with_the_vertex_in_eV": 0.36}, "structure": {"cell": {"a": 6.37}, "sites": [["Sn", "4a", 0, 0, 0], ["Te", "4b", 0.5, 0.5, 0.5]], "relaxed_in": "r²SCAN", "starting_structure": "a measured one from the Crystallography Open Database"}, "notes_on_the_results": {"notes": ["Band gap by QSGW with the vertex: 0.36 eV, direct, at L.", "Between the two edge states HSE06 gives a gap of 0.24 eV, one step of GW from it gives 0.33, QSGW gives 0.39 and QSGW with the vertex gives 0.36."], "on_the_method": {"caveats": ["The vertex's step is from 27 k-points, with 10 filled bands and 37 empty ones. The numerical error is about ±0.12 eV, its largest part from the first step's extrapolations."], "uncertainty_of_the_calculation": {"band gap": "0.12 eV"}}}, "run_times": {"this_calculation": ["Our DFT code, HSE06 ground state for G₀W₀, with its SCF unconverged (2 atoms, 4×4×4 k-mesh): 6 s on 4 vCPUs (Intel Xeon).", "Our DFT code, G₀W₀@HSE06 quasiparticle energies with their ground state, 3 runs (2 atoms, 162 bands, 100 eV screening cutoff): from 14 s (2×2×2 k-mesh) to 2.0 min (6×6×6 k-mesh) on 4 vCPUs (Intel Xeon), summing to 2.9 min.", "Our DFT code, G₀W₀@HSE06 quasiparticle energies with their ground state, 3 runs (2 atoms, 2×2×2 k-mesh): from 40 s (634 bands, 260 eV screening cutoff) to 19 min (2,175 bands, 600 eV screening cutoff) on 16 vCPUs (Intel Xeon), summing to 21 min.", "Our DFT code, r²SCAN single point with band energies (2 atoms, 7×7×7 k-mesh, bands at 13 k-points): 1 s on 4 vCPUs (Intel Xeon)."]}}